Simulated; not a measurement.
{"formula": "NaPbAuS2", "space_group": "P2/c", "property": "Bader charges", "method": {"name": "r²SCAN+rVV10, with Bader's analysis of the density", "program": "our DFT code", "known_error": "In our tests on over 100 crystals, our DFT code's and VASP's mean charges of an element differed by 0.01 e in the median, and by about 0.3 e at most, in perchlorates, where our DFT code's match a calculation with all the electrons."}, "notes": ["A Bader charge is not an oxidation state: in a salt it's usually smaller, and in an alloy it also counts how the atoms share the space.", "Our own script averages the atoms' charges, and gives any maximum of the density on a bond between two like atoms of a non-metal or metalloid to those atoms.", "The values leave out spin–orbit coupling.", "The remaining notes are on the crystal's structure and ground state.", "Without spin–orbit coupling, the gap in r²SCAN+rVV10 of a compound of Pb, Bi or Po can be far wider than the real one, as it is in PbTe and Bi₂Te₃.", "With spin–orbit coupling a gap in r²SCAN+rVV10 is usually too narrow, so it needn't be nearer the real one than the gap without."], "structure": {"cell": {"a": 6.952, "b": 4.768, "c": 7.522, "beta": 101.72}, "sites": [["Na", "2e", 0, 0.4901, 0.25], ["Pb", "2f", 0.5, 0.8426, 0.25], ["Au", "2a", 0, 0, 0], ["S", "4g", 0.2785, 0.2741, 0.0484]], "relaxed_in": "r²SCAN+rVV10", "starting_structure": "a calculated one from the Alexandria database"}, "values": {"mean_charges_e": {"Na": 0.85, "Pb": 1.08, "Au": -0.13, "S": -0.9}, "mean_basin_volumes_Å3": {"Na": 9.0, "Pb": 25.8, "Au": 28.9, "S": 29.2}}, "ground_state": {"method": "r²SCAN+rVV10", "program": "our DFT code", "energy_above_hull_meV_per_atom": 38, "magnetic_order": "none"}, "run_times": {"this_property": ["Our DFT code, r²SCAN+rVV10 single point with Bader charges (10 atoms, 150 k-points): 40 s on 4 vCPUs (Intel Xeon)."]}}